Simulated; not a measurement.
{"formula": "ZrVO4", "space_group": "P2/c", "property": "phonon spectrum", "method": {"name": "harmonic phonons by finite displacements in r²SCAN+U", "program": "The DFT code for the forces and phonopy 4.13 for the interpolation, with our own scripts for the force constants and sums", "known_error": "In our tests of r²SCAN on magnetic insulators, mostly with a U, the highest optical frequency at Γ, without any longitudinal shift, was typically 1% from the measured one and at worst 35% (17 crystals), and the entropy, which lacks the spins' part, up to 22% too low (4)."}, "notes": ["The force constants are from frozen waves at 8 distinct wavevectors, on a superlattice that is at least 9 Å across.", "The LO–TO splitting is from Born charges and ε∞ found by perturbation theory with PBEsol+U, on the crystal as relaxed in PBEsol+U, with a U of 2.4 eV on V, so the longitudinal modes and the highest frequency are less sure than the rest.", "The optical frequencies at Γ are without the shift of the longitudinal modes.", "On a superlattice under 10 Å across the displacements may be off by 5% or more, since it has few of the long waves on which they rest.", "The sums over the modes are given whether or not the crystal survives to each temperature, and leave out anharmonicity, thermal expansion and the spins' part.", "An instability between the calculated wavevectors could be missed, as could a weak one to a uniform strain.", "The Debye temperature is that of a Debye spectrum with the same mean frequency, and can lie far from the usual one, which rests on the sound waves.", "The dispersion's lines are in the reciprocal axes of the conventional cell, and run from Γ up to the wave that doubles the primitive cell. A point with * is interpolated, which is least sure for the lowest branches, and can make a real mode imaginary. At ζ = 0 the longitudinal modes have their shift for that direction. On a superlattice under 10 Å across, a low mode with * can be off by half or more, as one was in our test of HfVGe.", "Wavevectors q are in the reciprocal axes of the conventional cell.", "The remaining notes are on the crystal's structure and ground state.", "r²SCAN+U can choose the wrong magnetic order, or give one to a crystal that really has none.", "A U can give moments to a compound with one d electron that really has none, as it does the metal SrVO₃, and VO₂, whose ions really pair."], "values": {"has_imaginary_modes": false, "highest_frequency_cm-1": 849, "optical_frequencies_at_gamma_cm-1": [150, 170, 185, 194, 219, 223, 233, 244, 250, 262, 278, 311, 326, 328, 359, 370, 393, 406, 414, 437, 441, 477, 508, 515, 540, 567, 609, 637, 643, 651, 695, 725, 780], "highest_longitudinal_frequency_at_gamma_cm-1": 804, "frequencies_at_zone_boundary_cm-1": {"q = (0, 1/2, 0)": [98, 101, 134, 140, 196, 202, 219, 220, 232, 257, 264, 275, 275, 295, 328, 329, 342, 346, 350, 385, 385, 416, 473, 486, 490, 493, 514, 539, 575, 581, 670, 672, 675, 700, 767, 784], "q = (1/2, 0, 0)": [104, 110, 151, 163, 172, 202, 218, 218, 228, 251, 268, 283, 287, 308, 314, 325, 333, 347, 363, 382, 393, 432, 444, 452, 497, 512, 523, 563, 596, 597, 599, 627, 647, 742, 772, 849], "q = (0, 0, 1/2)": [122, 122, 132, 132, 194, 194, 235, 235, 252, 252, 264, 264, 299, 299, 312, 312, 348, 348, 382, 382, 402, 402, 430, 430, 509, 509, 546, 546, 581, 581, 670, 670, 717, 717, 752, 752], "q = (1/2, 0, 1/2)": [128, 128, 155, 155, 197, 197, 222, 222, 260, 260, 285, 285, 308, 308, 326, 326, 365, 365, 384, 384, 402, 402, 457, 457, 498, 498, 525, 525, 562, 562, 602, 602, 740, 740, 765, 765], "q = (1/2, 1/2, 1/2)": [129, 129, 153, 153, 174, 174, 221, 221, 276, 276, 295, 295, 308, 308, 325, 325, 358, 358, 391, 391, 436, 436, 467, 467, 505, 505, 506, 506, 563, 563, 622, 622, 710, 710, 756, 756], "q = (1/2, 1/2, 0)": [139, 152, 157, 174, 186, 189, 223, 240, 240, 268, 271, 286, 293, 306, 310, 323, 336, 362, 363, 381, 428, 441, 441, 460, 511, 517, 521, 532, 574, 575, 584, 596, 709, 733, 778, 781], "q = (0, 1/2, 1/2)": [155, 155, 158, 158, 213, 213, 230, 230, 262, 262, 273, 273, 290, 290, 305, 305, 362, 362, 375, 375, 428, 428, 468, 468, 481, 481, 521, 521, 531, 531, 652, 652, 706, 706, 780, 780]}, "dispersion_cm-1": {"(ζ, 0, 0)": {"ζ = 0": [0, 0, 0, 150, 170, 185, 205, 219, 227, 233, 244, 262, 278, 287, 311, 328, 359, 363, 393, 403, 414, 426, 437, 441, 477, 508, 515, 548, 567, 637, 643, 651, 695, 725, 780, 805], "ζ = 1/4*": [67, 68, 150, 158, 170, 192, 203, 206, 219, 246, 252, 266, 278, 306, 316, 328, 340, 366, 377, 399, 401, 427, 439, 442, 494, 508, 515, 563, 566, 619, 635, 638, 658, 755, 758, 833], "ζ = 1/2": [104, 110, 151, 163, 172, 202, 218, 218, 228, 251, 268, 283, 287, 308, 314, 325, 333, 347, 363, 382, 393, 432, 444, 452, 497, 512, 523, 563, 596, 597, 599, 627, 647, 742, 772, 849]}, "(0, ζ, 0)": {"ζ = 0": [0, 0, 0, 150, 170, 185, 194, 219, 223, 244, 244, 250, 262, 281, 311, 326, 354, 359, 370, 393, 406, 414, 437, 477, 508, 515, 536, 540, 609, 611, 643, 651, 692, 695, 760, 780], "ζ = 1/4*": [61, 66, 117, 146, 157, 193, 207, 236, 238, 244, 245, 266, 277, 282, 319, 329, 342, 356, 360, 385, 400, 417, 443, 482, 500, 512, 528, 542, 585, 594, 655, 664, 689, 697, 763, 782], "ζ = 1/2": [98, 101, 134, 140, 196, 202, 219, 220, 232, 257, 264, 275, 275, 295, 328, 329, 342, 346, 350, 385, 385, 416, 473, 486, 490, 493, 514, 539, 575, 581, 670, 672, 675, 700, 767, 784]}, "(0, 0, ζ)": {"ζ = 0": [0, 0, 0, 150, 170, 185, 217, 219, 228, 233, 244, 252, 262, 278, 311, 328, 339, 359, 379, 393, 414, 437, 441, 477, 508, 515, 525, 567, 606, 637, 643, 651, 695, 704, 725, 780], "ζ = 1/4*": [68, 72, 142, 156, 167, 176, 217, 219, 237, 239, 257, 265, 270, 295, 321, 324, 336, 374, 378, 379, 394, 425, 431, 463, 507, 513, 538, 558, 593, 594, 658, 679, 699, 711, 733, 772], "ζ = 1/2": [122, 122, 132, 132, 194, 194, 235, 235, 252, 252, 264, 264, 299, 299, 312, 312, 348, 348, 382, 382, 402, 402, 430, 430, 509, 509, 546, 546, 581, 581, 670, 670, 717, 717, 752, 752]}}, "density_of_states": {"bin_width_cm-1": 50, "percent_of_modes": [0, 1, 6, 9, 9, 11, 10, 10, 7, 6, 9, 6, 4, 3, 4, 5, 0]}, "mean_frequency_cm-1": 397, "mean_frequency_by_element_cm-1": {"Zr": 213, "V": 324, "O": 461}, "debye_temperature_of_the_mean_frequency_K": 762, "widest_gap_cm-1": 0, "zero_point_energy_meV_per_atom": 73.8, "vibrational_free_energy_meV_per_atom": {"50 K": 74, "100 K": 73, "200 K": 67, "298 K": 54, "600 K": -20, "1000 K": -173}, "vibrational_entropy_J_per_K_mol_atoms": {"50 K": 0.4, "100 K": 2.7, "200 K": 9.4, "298 K": 15.8, "600 K": 30.4, "1000 K": 42.5}, "isochoric_heat_capacity_J_per_K_mol_atoms": {"50 K": 1.3, "100 K": 5.8, "200 K": 13.8, "298 K": 18.2, "600 K": 22.8, "1000 K": 24.1}, "isochoric_specific_heat_at_298_K_J_per_g_K": 0.531, "mean_on_site_force_constant_N_per_m": {"Zr": 303, "V": 392, "O": 228}, "rms_displacement_along_one_axis_at_298_K_Å": {"Zr": 0.056, "V": 0.057, "O": 0.069}, "rms_displacement_along_one_axis_at_0_K_Å": {"Zr": 0.032, "V": 0.036, "O": 0.052}, "rms_displacement_by_axis_at_298_K_Å": {"Zr": {"a": 0.059, "b": 0.055, "c": 0.055}, "V": {"a": 0.053, "b": 0.057, "c": 0.059}, "O": {"a": 0.069, "b": 0.069, "c": 0.07}}}, "structure": {"cell": {"a": 4.865, "b": 5.153, "c": 5.022, "beta": 97}, "sites": [["Zr", "2e", 0, 0.2387, 0.25], ["V", "2f", 0.5, 0.6963, 0.25], ["O", "4g", 0.2377, 0.0811, 0.5958], ["O", "4g", 0.2548, 0.4345, 0.9836]], "relaxed_in": "r²SCAN+U (U = 1 eV on V)", "starting_structure": "a calculated one from the Alexandria database"}, "ground_state": {"method": "r²SCAN+U", "program": "dft", "energy_above_hull_meV_per_atom": 5, "magnetic_order": "antiferromagnetic"}, "notes_on_the_results": {"notes": ["The zone's boundary is listed only where a wave doubles the cell. The softest mode there has 45% of its kinetic energy on V, 39% on Zr and 17% on O, and moves the atoms mostly along c. V moves furthest.", "The spectrum has no gap wider than 6 cm⁻¹.", "The forces are those of its calculated antiferromagnetic order at 0 K."]}, "run_times": {"this_property": ["r²SCAN+U single point, 85 runs (spin-polarised): from 17 s (24 atoms, 96 k-points) to 2.6 min (48 atoms, 48 k-points) on 16 vCPUs (AMD EPYC), summing to 1.8 h.", "PBEsol+U single point, 2 runs (24 atoms, spin-polarised): 9 s (24 k-points, light settings) and 15 s (40 k-points) on 4 vCPUs (Intel Xeon).", "PBEsol+U single point, 3 runs (24 atoms, spin-polarised): from 4 s (24 k-points, light settings) to 27 s (168 k-points) on 16 vCPUs, summing to 36 s.", "PBEsol+U search for the lowest filling of the orbitals, 2 runs (24 atoms, 12 k-points, spin-polarised, light settings): 10 s each on 4 vCPUs (AMD EPYC).", "PBEsol+U relaxation (24 atoms, 40 k-points, spin-polarised, 6 steps): 9 s on 16 vCPUs (AMD EPYC).", "PBEsol+U single point with band energies (24 atoms, 168 k-points, bands at 90 k-points, spin-polarised): 4 s on one H100 GPU.", "PBEsol+U single point with band energies (24 atoms, 168 k-points, bands at 10 k-points, spin-polarised): 7 s on 16 vCPUs (AMD EPYC 9R05).", "PBEsol+U DFPT permittivity and Born charges with their ground state (24 atoms, 90 k-points, 144-point k-mesh for the field's response in a reduced basis, spin-polarised): 4.5 min on 16 vCPUs (AMD EPYC).", "phonopy, phonon spectrum and thermal properties from given force constants (12 atoms): 9 s on 4 vCPUs (Intel Xeon).", "phonopy, phonon density of states from given force constants (12 atoms): 4 s on 4 vCPUs (Intel Xeon).", "phonopy, phonon dispersion from given force constants (12 atoms): 1 s on 4 vCPUs (Intel Xeon).", "Together these used 30 vCPU-hours and 4 s of an H100."]}}